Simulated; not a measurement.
{"formula": "Cd3ZnO4", "space_group": "Pmn2_1", "property": "point defect", "of": {"defect": "Li on Zn's site"}, "method": {"name": "HSE06 supercell at one k-point, with the atoms held where r²SCAN left them after a search in PBEsol, and corrected for its size", "program": "VASP 6.6.1, with our DFT code for the band gap and the permittivities, and pydefect 0.10.1 for the correction"}, "notes": ["This Li has no valence electron left to give once the defect's charge is −1, so at +1 the further holes are on the host's atoms. Only the nearest neighbours are listed, so longer bonds may be left out.", "The remaining notes are on the crystal's structure and ground state.", "The gap of an oxide of Zn, Cd, In or tetravalent Sn in r²SCAN is often half the real one."], "caution": "Some of these results are doubtful; see the notes after them.", "structure": {"cell": {"a": 7.052, "b": 6.117, "c": 5.57}, "sites": [["Cd", "2a", 0, 0.1581, 0], ["Cd", "4b", 0.2477, 0.3307, 0.498], ["Zn", "2a", 0, 0.8292, 0.4963], ["O", "2a", 0, 0.1361, 0.6028], ["O", "2a", 0, 0.8259, 0.1433], ["O", "4b", 0.233, 0.6771, 0.6003]], "relaxed_in": "r²SCAN", "starting_structure": "a calculated one from the Alexandria database"}, "values": {"host_band_gap_eV": 1.3, "stable_charges": [1, -1], "transition_levels": [{"charges": "+1/-1", "above_valence_band_eV": 0.3, "below_conduction_band_eV": 1.0}]}, "ground_state": {"method": "r²SCAN", "program": "our DFT code", "energy_above_hull_meV_per_atom": 62, "magnetic_order": "none"}, "notes_on_the_results": {"notes": ["Charges from +1 to −1 were calculated, in a supercell of 64 atoms whose images lie 10.9 Å apart. There, at one mean-value k-point, away from Γ, VASP relaxed ten defect structures with PBEsol, and then, with r²SCAN, the best at each charge that the defect held. A relaxation stops, often at its first step in the second functional, once it is predicted to gain under 4 meV more in the first or 8 meV in the second, and that gain is counted. One that runs out of steps may have up to 50 meV left. The size correction (after Kumagai and Oba) uses a static permittivity of 10.8 to 11.8 by axis, from our DFT code's perturbation theory with r²SCAN. That functional gives this crystal a direct gap of only 0.27 eV, so the permittivity is a rough one, from a coarse k-mesh that avoids the points of high symmetry.", "VASP then ran HSE06 on two of the defect's structures and on the perfect cell, with the atoms held. Those are the states that were stable in r²SCAN or might become so, and the hybrid hasn't tested any other charge. The valence-band top is the perfect cell's highest level, moved by r²SCAN's step from its k-point to the true top, and the gap of 1.3 eV is HSE06's by our DFT code.", "As the Fermi level rises through the gap, the defect's charge goes from +1 to −1. (+1/−1) lies 0.30 eV above the valence-band top and 1.00 eV below the conduction-band bottom. It takes more than one electron at once (negative U), and there the charge 0 lies 0.20 eV higher by a hydrogen-like estimate.", "Counting from the valence-band top, the study from r²SCAN's energies, in the same gap, has (+1/−1) at 0.25 eV.", "At a charge of −1, it has 4 O at 1.95 to 2.00 Å, where Zn had 4 O at 1.97 Å. At a charge of +1, it has 4 O at 1.87 to 2.01 Å, where Zn had 4 O at 1.97 Å, and lies 0.4 Å off the site, and one O atom has moved 1.2 Å off its site, and two O have formed a bond of 1.55 Å.", "At a charge of +1, HSE06 leaves a force of 1.1 eV/Å, net of any in the perfect cell, on an atom, so that state might gain up to some tenths of an eV by relaxing."], "on_the_method": {"known_error": "Only two deep acceptors' levels were checked, which were 0.06 and 0.13 eV deeper than measured."}}, "run_times": {"this_property": ["Our DFT code, r²SCAN single point (16 atoms, 48 k-points): 9 s on 4 vCPUs (AMD EPYC 9R45).", "Our DFT code, HSE06 single point (16 atoms, 64 k-points): 3.6 min on 16 vCPUs (AMD EPYC 7R43).", "Our DFT code, r²SCAN single point with band energies (16 atoms, 72 k-points, bands at 4 k-points): 23 s on 4 vCPUs (Intel Xeon 6975P-C).", "Our DFT code, r²SCAN DFPT permittivity and Born charges with their ground state (16 atoms, 36 k-points): 8.4 min on 4 vCPUs (AMD EPYC 9R45).", "Our DFT code, r²SCAN DFPT Γ-point phonons with their ground state (16 atoms, 36 k-points): 23 min on 16 vCPUs (AMD EPYC).", "pydefect, finite-size charge corrections, 13 runs: 2 to 3 s each on 4 vCPUs (AMD EPYC), summing to 30 s.", "Its runs, timed or not, include those on the perfect crystal, and the semilocal search for the defect's structures."]}}